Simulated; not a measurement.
{"formula": "BaIr2In2", "space_group": "I4/mmm", "property": "relaxed structure and formation energy", "method": {"name": "r²SCAN", "program": "our DFT code", "known_error": "On alloys and other crystals with few anions or none in our tests, it missed measured formation enthalpies by 0.05 eV per atom and volumes by 1.5% on average. Its competing phases and elements may have used any of our builds. Put on one zero, their energies agreed within 0.13 meV per atom in nine of ten, but about one magnetic run in fifty ended in another state."}, "notes": ["A learned potential took the relaxation's first steps, and DFT finished it. No distortion of lower symmetry was looked for, except any that an order of spins or orbitals brings, so the crystal may be unstable against one.", "The values with spin–orbit coupling rest on a further run, with no atom moved. All the others leave it out. In our tests on six compounds, our DFT code and VASP differed by 0.01 eV per atom on average in the coupling's effect on the formation energy.", "The hull is built from a list of measured and predicted phases of these elements, in the same method. Most of those were relaxed by a learned potential and then loosely by DFT, which in a few left the potential's cell as it was.", "In our tests the cohesive energies of 22 transition metals missed by 0.4 eV per atom on average, and a compound carries its elements' errors in proportion.", "The states at the Fermi level are averaged over about 0.1 eV.", "The formation energy is relative to bcc Ba, fcc Ir and tetragonal In.", "Our list of phases has no other structure of this formula, so none was compared."], "structure": {"cell": {"a": 4.588, "c": 11.151}, "sites": [["Ba", "2a", 0, 0, 0], ["Ir", "4e", 0, 0, 0.3903], ["In", "4d", 0, 0.5, 0.25]], "relaxed_in": "r²SCAN", "before_relaxation": {"source": "a calculated one from the Alexandria database", "space_group": "I4/mmm", "cell": {"a": 4.632, "c": 11.217}, "sites": [["Ba", "2a", 0, 0, 0], ["Ir", "4e", 0, 0, 0.39], ["In", "4d", 0, 0.5, 0.25]]}}, "values": {"formation_energy_eV_per_atom": -0.394, "energy_above_hull_meV_per_atom": 10, "cohesive_energy_eV_per_atom": 4.61, "band_gap_eV": 0.0, "states_at_fermi_level_per_eV_per_atom": 0.46, "unenhanced_sommerfeld_coefficient_mJ_per_K2_per_mol_of_atoms": 1.09, "density_g_per_cm3": 10.63, "volume_Å3_per_atom": 23.47, "magnetic_order": "none", "formation_energy_with_spin_orbit_eV_per_atom": -0.383, "band_gap_with_spin_orbit_eV": 0.0, "states_at_fermi_level_with_spin_orbit_per_eV_per_atom": 0.47, "dimensions_of_bonding": 3, "is_polar": false, "nearest_neighbours_Å": {"Ir–Ir": 2.45, "Ir–In": 2.78, "Ba–Ir": 3.47}, "neighbours": {"Ba": "8 Ir at 3.47 Å and 8 In at 3.61 Å", "Ir": "1 Ir at 2.45 Å, 4 In at 2.78 Å and 4 Ba at 3.47 Å", "In": "4 Ir at 2.78 Å, 4 In at 3.24 Å and 4 Ba at 3.61 Å [distorted cuboctahedron]"}, "lowest_mixture_of_other_formulas": [{"formula": "BaIr2In5", "space_group": "Immm", "share_of_atoms": 0.64, "formation_energy_eV_per_atom": -0.428, "structure_is_from": "Alexandria"}, {"formula": "BaIr2", "space_group": "P4_332", "share_of_atoms": 0.36, "formation_energy_eV_per_atom": -0.362, "structure_is_by_analogy": true}], "energy_above_that_mixture_meV_per_atom": 10}, "notes_on_the_results": {"notes": ["The relaxed crystal is itself among the listed phases, one from Alexandria.", "No lower state came from starting with parallel or opposed spins."]}, "run_times": {"relaxation_and_ground_state": ["The learned potential PET-MAD, first guess at the structure, which DFT may not use (5 atoms): 13 s on 4 vCPUs (AMD EPYC).", "Our DFT code, r²SCAN single point, 11 runs: from 6 s (5 atoms, 75 k-points, spin-polarised) to 15 s (10 atoms, 128 k-points, spin-polarised, light settings) on 4 vCPUs (AMD EPYC), summing to 1.9 min.", "Our DFT code, r²SCAN relaxation (5 atoms, 400 k-points, 5 steps): 15 s on 4 vCPUs (AMD EPYC).", "Our DFT code, r²SCAN relaxation (5 atoms, 864 k-points, 4 steps): 8 s on 16 vCPUs (AMD EPYC).", "Our DFT code, r²SCAN single point with band energies (5 atoms, 400 k-points, bands at 172 k-points): 18 s on 4 vCPUs (AMD EPYC).", "Our DFT code, r²SCAN single point with density of states (5 atoms, 147 k-points, 1,176-point k-mesh for the density of states): 12 s on 4 vCPUs (AMD EPYC).", "Our DFT code, r²SCAN+SOC single point with density of states (5 atoms, 147 k-points, 1,176-point k-mesh for the density of states): 11 s on 16 vCPUs (AMD EPYC).", "Together these used 17 vCPU-minutes."]}}